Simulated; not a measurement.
{"formula": "Sc2NH2", "space_group": "P-3m1", "property": "plasma frequency and Fermi velocity", "method": {"name": "r²SCAN", "program": "The DFT code and BoltzTraP2 26.3.1", "known_error": "In our tests on 28 metals, its plasma frequencies missed the measured ones by 13% in the median and were mostly too high, most of all in the magnets Fe and FeSn, at 1.7 and 2.6 times the measured."}, "notes": ["BoltzTraP2 interpolated the bands from 415 irreducible k-points. The sums over the Fermi surface are at 300 K, without spin–orbit coupling. The plasma frequency is Drude's, unscreened. All electrons are taken to have one mean free path λ, which isn't calculated. Correlations that make electrons heavier are left out."], "structure": {"cell": {"a": 3.252, "c": 5.357}, "sites": [["Sc", "2d", "1/3", "2/3", 0.2314], ["N", "1a", 0, 0, 0], ["H", "2d", "1/3", "2/3", 0.6145]], "relaxed_in": "r²SCAN", "starting_structure": "a calculated one, made by putting other elements into a structure from the Materials Project or the Crystallography Open Database and relaxing it with the learned potential PET-OMat"}, "values": {"plasma_frequency_eV": 3.89, "rms_fermi_velocity_1e5_m_per_s": 4.33, "resistivity_times_mean_free_path_1e-16_ohm_m2": 14.9, "lowest_plasma_frequency_eV": 3.72, "highest_plasma_frequency_eV": 4.21, "resistivity_times_mean_free_path_along_best_axis_1e-16_ohm_m2": 12.0, "resistivity_times_mean_free_path_along_worst_axis_1e-16_ohm_m2": 16.9}, "ground_state": {"method": "r²SCAN", "program": "dft", "energy_above_hull_meV_per_atom": 5, "magnetic_order": "none"}, "notes_on_the_results": {"notes": ["The plasma frequency is 3.72 eV in the ab plane and 4.21 along c, with a root mean square of 3.89. On their own k-mesh, these sums have 0.30 states per eV and atom at the Fermi level.", "The resistivity times λ is 16.9 × 10⁻¹⁶ Ω m² in the ab plane and 12.0 along c, with a harmonic mean of 14.9."]}, "run_times": {"this_property": ["r²SCAN single point with band energies, 3 runs (5 atoms, 1,125 k-points): from 4 s (bands at 173 k-points) to 4 s (bands at 320 k-points) on 4 vCPUs (AMD EPYC), summing to 12 s.", "BoltzTraP2, band interpolation and Boltzmann transport, 2 runs (5 atoms, 1 band): 5 s (173 irreducible k-points) and 5 s (415 irreducible k-points) on 4 vCPUs (AMD EPYC).", "Together these used 88 vCPU-seconds."]}}